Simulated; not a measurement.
{"formula": "Cu3NbTe4", "space_group": "P-43m", "property": "point defect", "of": {"defect": "Nb vacancy"}, "method": {"name": "HSE06 supercell at one k-point, with the atoms held where r²SCAN+rVV10 left them after a search in PBEsol, and corrected for its size", "program": "VASP 6.6.1, with our DFT code for the band gap and the permittivities, and pydefect 0.10.1 for the correction", "known_error": "This sort of defect wasn't checked systematically, but donors' levels deeper than 0.1 eV were 0.3 eV from measured ones on average, and anion vacancies' 0.5 eV."}, "notes": ["Charges from +1 to −5 were calculated, in a supercell of 48 atoms whose images lie 10.2 Å apart. There, at one mean-value k-point, away from Γ, VASP relaxed 38 defect structures with PBEsol, and then, with r²SCAN+rVV10, the best at each charge that the defect held. A relaxation stops, often at its first step in the second functional, once it is predicted to gain under 4 meV more in the first or 8 meV in the second, and that gain is counted. One that runs out of steps may have up to 50 meV left. The size correction (after Kumagai and Oba) uses a static permittivity of 9.8.", "At a charge of −3 or above, the vacancy's holes can bond the anions around it in many ways. So further starting structures brought those anions together, or moved one towards the empty site. The most promising new structures, if any, were also relaxed in r²SCAN+rVV10, and count where it finds them clearly lower. A still lower one isn't ruled out.", "Each charge's spin was chosen at a k-point that splits degenerate levels, and in PBEsol unless another came close there, so a higher one may be the true one.", "The remaining notes are on the crystal's structure and ground state.", "r²SCAN+rVV10 puts Cu's and Ag's filled d levels too high, so such a compound's gap is typically 0.6 to 1.1 eV too narrow, and can close."], "caution": "Some of these results are doubtful; see the notes after them.", "structure": {"cell": {"a": 5.906}, "sites": [["Cu", "3c", 0, 0.5, 0.5], ["Nb", "1b", 0.5, 0.5, 0.5], ["Te", "4e", 0.2408, 0.2408, 0.2408]], "relaxed_in": "r²SCAN+rVV10", "starting_structure": "a calculated one from the Materials Project"}, "values": {"host_band_gap_eV": 1.52, "stable_charges": [1, 0, -1, -2], "further_charges_may_be_stable": true, "transition_levels": [{"charges": "+1/0", "above_valence_band_eV": 0.07, "below_conduction_band_eV": 1.45}, {"charges": "0/-1", "above_valence_band_eV": 0.57, "below_conduction_band_eV": 0.95}, {"charges": "-1/-2", "above_valence_band_eV": 0.99, "below_conduction_band_eV": 0.53}]}, "ground_state": {"method": "r²SCAN+rVV10", "program": "our DFT code", "energy_above_hull_meV_per_atom": 0, "magnetic_order": "none"}, "notes_on_the_results": {"notes": ["VASP then ran HSE06 on five of the defect's structures and on the perfect cell, with the atoms held. Those are the states that were stable in r²SCAN or might become so, and the hybrid hasn't tested any other charge. The valence-band top is the perfect cell's highest level, moved by r²SCAN's step from its k-point to the true top, and the gap of 1.5 eV is HSE06's by our DFT code. These values leave out spin–orbit coupling, which narrows the ground state's gap by 0.08 eV.", "As the Fermi level rises through the gap, the defect's charge goes from +1 to 0, then −1, then −2. (+1/0) lies 0.07 eV above the valence-band top and 1.45 eV below the conduction-band bottom. (0/−1) lies 0.57 eV above the valence-band top and 0.95 eV below the conduction-band bottom. (−1/−2) lies 0.99 eV above the valence-band top and 0.53 eV below the conduction-band bottom.", "Counting from the valence-band top, the study from r²SCAN+rVV10's energies, in the same gap, has (+1/0) at 0.36 eV; (0/−1) at 0.76 eV; (−1/−2) at 1.16 eV.", "At a charge of −2, with three unpaired electrons and 68% of the atoms' spin on four Te, its 4 nearest Te (at first 2.65 Å away) move about 0.15 Å inwards, and its 6 nearest Cu (at first 2.95 Å away) move by under 0.05 Å on average. At a charge of −1, with two unpaired electrons and 64% of the atoms' spin on three Te, its 4 nearest Te (at first 2.65 Å away) move about 0.2 Å inwards, and its 6 nearest Cu (at first 2.95 Å away) move by under 0.05 Å on average. At a charge of 0, with one unpaired electron and 48% of the atoms' spin on one Te, its 4 nearest Te (at first 2.65 Å away) move about 0.25 Å inwards, and its 6 nearest Cu (at first 2.95 Å away) move by under 0.05 Å on average. At a charge of +1, its 4 nearest Te (at first 2.65 Å away) move about 0.25 Å inwards, and its 6 nearest Cu (at first 2.95 Å away) move by under 0.05 Å on average.", "The study in r²SCAN has these doubts, which the hybrid hasn't tested. With the Fermi level at the conduction-band bottom, Cu on Nb's site and a distant vacancy of Cu together cost 0.7 eV less, so there this vacancy may turn into such a pair.", "The level (+1/0) lies so near the valence-band top that the charge +1 may not be stable."]}, "run_times": {"this_property": ["Our DFT code, r²SCAN single point, 2 runs (8 atoms): 13 s (256 k-points) and 15 s (54 k-points) on 4 vCPUs.", "Our DFT code, r²SCAN single point with band energies, 3 runs (8 atoms): from 7 s (54 k-points, bands at 19 k-points) to 11 s (5×5×5 k-mesh, bands at 4 k-points) on 4 vCPUs (Intel Xeon), summing to 26 s.", "Our DFT code, HSE06 single point with band energies (8 atoms, 5×5×5 k-mesh, bands at 5 k-points): 77 s on 16 vCPUs (AMD EPYC).", "Our DFT code, r²SCAN DFPT Γ-point phonons, permittivity and Born charges with their ground state (8 atoms, 5×5×5 k-mesh, further k-points of its own for the field's response): 90 s on 16 vCPUs (AMD EPYC).", "pydefect, finite-size charge corrections, 51 runs: 2 to 4 s each on 4 vCPUs, summing to 2.3 min.", "Its runs, timed or not, include those on the perfect crystal, and the semilocal search for the defect's structures."]}}